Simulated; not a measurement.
{"material": "amorphous SiO₂/largely crystalline HfO₂ with an oxide layer of 75% Pm and 25% W", "family": "dipole layers between amorphous silica and largely crystalline hafnia", "design": {"dopant": "W", "codopant": "Pm", "share": 75}, "added_cations_1e14_per_cm2": {"Pm": 5.44, "W": 1.81}, "method": "Learned potentials made this structure. NEP89 quenched the two films, and PET-MAD relaxed them, and then, with every mass set to 25 u, melted the middle of the stack at 5000 K, held it at 3200 K for 4.5 ps, cooled it to 1400 K in 9 ps and then to 100 K, and relaxed it. r²SCAN in our DFT code at 500 eV (PAW, Γ point, dipole correction) then relaxed it for up to 12 steps, towards 0.12 eV/Å. Atoms tagged 0 stayed where the potentials put them, and those tagged 2 moved as one body. The undoped stacks' and crystalline oxides' values were calculated beforehand in our DFT code, with the same PAW files. A threshold shift is the vacuum step of a blank, which is the same stack with a layer of HfO₂, less this stack's. The learned potential is poor for open 4f shells, so it melted La in place of Pm, and only the DFT relaxation tells the two apart. There Pm is trivalent, with its 4f electrons held in the core, so their levels are left out of the gap.", "check_against_measurements": "This method missed its check: for six elements, differences between mean shifts were 0.32 V off, where 0.25 was allowed and predicting no change gives 0.44. That supports a large change's direction, and not its size. The other quantities are unchecked. No measured shift was compared for Pm. No measured shift was compared for W.", "limits": "There is no silicon channel, gate metal or fixed charge, and the layer was put at the interface by hand. The potentials have no explicit long-range electrostatics. PET-MAD's energies favour large dipoles more than r²SCAN's do, so it probably exaggerates differences between layers. The slab's free faces can set its gap. The melt's height is fixed by an assumed volume for each oxide, which the added thickness mostly repeats.", "note": "This is one small glass. Its step scatters from glass to glass by 0.6 to 1.2 V, depending on the layer, so only the mean of many is a prediction. A state's shares are as our DFT code divides it among the atoms, and another division would give other shares.", "caution": "Some of these results are doubtful; see the notes after them.", "zero_of_the_shifts": "The blank only adds HfO₂ to HfO₂, which should shift nothing, yet its vacuum step lies 0.26 ± 0.05 V from that of the stack with no layer, for an unknown cause. So the zero of these shifts is unsure by about that much, and those from the blank were mostly more negative than the measured ones.", "threshold_shift_of_all_cells_V": {"mean": -0.418, "standard_error": 0.075, "cells": 128, "mean_from_the_stack_with_no_layer": -0.153}, "r2SCAN": {"vacuum_step_hafnia_less_silica_eV": 0.293, "slab_gap_eV": 3.354, "highest_filled_state_shares": {"O": 0.95, "Si": 0.0, "Hf": 0.05, "W": 0.0, "Pm": 0.0}, "lowest_empty_state_shares": {"O": 0.38, "Si": 0.01, "Hf": 0.07, "W": 0.5, "Pm": 0.04}, "threshold_shift_V": -0.747, "largest_force_left_eV_per_angstrom": 0.458, "dopants": {"Pm": {"effective_coordination_number": 5.58, "oxygen_bond_angstrom": 2.373, "share_of_its_oxygens_on_Si": 0.23, "share_of_its_oxygens_on_Hf": 0.69}, "W": {"effective_coordination_number": 4.85, "oxygen_bond_angstrom": 1.844, "share_of_its_oxygens_on_Si": 0.1, "share_of_its_oxygens_on_Hf": 0.4}}, "Si_O_Si_bridges": 44, "oxygens_on_one_Si": 8, "O_O_bonds": 0}, "structure_from_the_learned_potentials": {"cell_angstrom": [10.5, 10.5, 30.0], "elements": "O O Si Si Si O O O Si O O Si O O Si O Si O Si Si O O O O O Si O Si O O O O Si O Si Si O O Si O O O O Si O O O O O O Si O O Si O O O O O O Si O Si O Si Si O O O Si Si O O O O O O O Hf O O Hf O Hf O Hf Hf O Hf O Hf Hf O O Hf O O O Hf O O O O O O Hf O O Hf O O Hf O O Hf O Hf O Hf O Hf Hf Hf O Hf O Hf O O O Hf O O O O O O O O O Hf O O Hf W Pm W Pm O O O O O O Pm Pm O O O O O O O O Pm O Pm", "tags": "11100011100110011011101000011110000000100010011110101111001111101011100022111121112122111221121122212221122111211111211112212211121212112211111211111111111111111111111", "positions_angstrom": [[3.991, 9.842, 12.117], [9.431, 0.491, 10.931], [0.516, 5.654, 11.041], [5.177, 0.056, 6.935], [10.236, 8.836, 7.321], [8.065, 0.122, 8.634], [2.658, 3.104, 12.054], [2.273, 9.624, 10.075], [6.391, 1.413, 12.449], [1.141, 4.42, 7.715], [4.697, 5.555, 5.755], [1.141, 2.762, 11.523], [9.558, 10.427, 13.617], [2.021, 5.082, 5.35], [1.091, 3.98, 6.148], [3.523, 7.429, 11.296], [4.831, 9.603, 13.467], [6.965, 6.523, 6.898], [9.004, 9.929, 9.785], [4.715, 3.968, 9.263], [1.225, 6.217, 9.681], [5.476, 10.496, 8.498], [7.964, 6.653, 9.344], [4.266, 1.364, 6.536], [8.49, 2.088, 6.905], [3.159, 6.142, 5.88], [2.283, 10.496, 5.565], [5.261, 1.095, 9.652], [1.359, 5.828, 12.398], [1.259, 1.63, 10.392], [3.158, 4.394, 9.155], [9.384, 10.019, 6.525], [2.674, 8.983, 6.078], [4.204, 9.258, 6.656], [2.622, 1.268, 6.548], [8.585, 3.684, 6.562], [8.774, 4.814, 7.742], [2.877, 6.382, 7.468], [2.336, 0.697, 9.672], [6.706, 0.15, 6.329], [2.934, 7.616, 5.196], [1.292, 8.655, 6.91], [1.711, 8.604, 12.52], [8.154, 0.487, 7.056], [1.854, 2.555, 5.97], [8.3, 8.78, 10.713], [5.361, 2.52, 8.945], [9.346, 6.015, 14.582], [4.95, 4.193, 10.862], [9.471, 7.399, 7.128], [4.189, 3.664, 12.187], [7.084, 4.106, 5.971], [7.234, 6.852, 12.133], [9.403, 1.048, 12.475], [6.268, 0.963, 10.901], [5.262, 7.999, 13.569], [10.009, 3.853, 5.715], [5.543, 4.683, 8.118], [2.16, 0.346, 16.644], [9.672, 6.535, 11.323], [8.228, 7.166, 10.859], [6.518, 6.084, 14.819], [2.848, 8.893, 11.404], [2.164, 1.002, 8.108], [6.783, 7.249, 13.695], [2.068, 5.464, 8.531], [0.13, 2.137, 12.64], [3.766, 1.157, 10.24], [7.942, 1.808, 12.706], [8.352, 6.4, 7.761], [6.032, 5.204, 6.645], [10.206, 9.215, 8.902], [9.397, 3.274, 23.159], [1.891, 10.135, 22.54], [9.771, 1.641, 21.075], [4.073, 4.916, 13.241], [4.806, 6.918, 19.258], [10.256, 5.054, 21.058], [3.334, 8.535, 22.989], [9.622, 10.112, 19.224], [7.72, 4.398, 21.171], [8.806, 8.271, 19.468], [9.976, 8.618, 24.804], [5.921, 3.699, 22.021], [1.922, 1.54, 24.465], [3.103, 1.498, 22.802], [0.552, 10.183, 17.591], [5.065, 5.722, 21.909], [2.956, 6.669, 13.094], [4.151, 3.317, 22.955], [8.709, 1.356, 22.954], [0.649, 10.487, 20.776], [7.214, 0.835, 20.002], [6.833, 4.691, 23.699], [6.026, 10.45, 21.798], [2.29, 6.74, 18.819], [9.788, 6.968, 22.918], [7.235, 7.682, 24.73], [5.959, 6.555, 23.778], [9.99, 6.577, 19.0], [9.902, 10.11, 22.664], [1.527, 3.49, 22.665], [2.003, 8.586, 24.619], [6.879, 2.016, 22.514], [5.162, 9.279, 20.22], [0.648, 6.861, 24.379], [1.745, 6.75, 22.68], [2.053, 1.584, 21.082], [6.039, 7.387, 20.846], [2.5, 5.021, 20.913], [1.914, 4.966, 24.688], [5.763, 2.01, 19.343], [2.314, 3.712, 18.83], [7.851, 8.692, 17.679], [9.027, 1.668, 19.063], [2.907, 8.037, 21.086], [8.742, 5.178, 22.92], [7.511, 3.058, 18.708], [8.63, 4.91, 19.454], [1.78, 9.595, 19.141], [1.057, 6.704, 20.616], [3.046, 5.111, 22.98], [0.534, 3.323, 24.36], [0.721, 1.439, 19.002], [8.404, 8.478, 23.325], [9.918, 1.358, 24.647], [3.522, 8.594, 19.239], [5.972, 0.397, 16.24], [7.399, 6.667, 19.478], [7.402, 10.272, 23.323], [1.082, 3.289, 20.466], [9.938, 5.149, 24.7], [10.034, 3.543, 19.002], [5.419, 8.326, 22.542], [7.444, 6.775, 22.344], [7.635, 8.847, 21.058], [3.964, 6.702, 24.04], [4.33, 10.459, 23.227], [5.162, 3.848, 20.036], [0.058, 8.412, 20.747], [3.793, 5.072, 19.161], [4.871, 1.512, 21.099], [3.979, 9.939, 14.772], [0.71, 10.208, 24.253], [4.18, 0.329, 16.492], [4.847, 4.067, 15.452], [8.59, 4.783, 15.656], [10.408, 8.167, 13.87], [2.016, 7.159, 14.76], [4.394, 1.143, 18.186], [8.064, 5.482, 17.242], [7.815, 8.308, 14.335], [6.131, 0.1, 13.396], [9.537, 1.042, 17.055], [1.148, 6.317, 16.716], [6.225, 7.156, 17.25], [7.461, 3.516, 15.138], [4.93, 5.049, 17.461], [10.494, 8.761, 16.287], [2.518, 4.633, 16.117], [10.119, 4.036, 16.181], [0.372, 4.049, 10.886], [5.256, 2.562, 12.841], [4.177, 9.046, 17.321], [1.562, 2.706, 16.895], [3.806, 2.028, 15.78], [8.119, 10.233, 15.686]]}, "structure_after_r2SCAN": {"cell_angstrom": [10.5, 10.5, 30.0], "elements": "O O Si Si Si O O O Si O O Si O O Si O Si O Si Si O O O O O Si O Si O O O O Si O Si Si O O Si O O O O Si O O O O O O Si O O Si O O O O O O Si O Si O Si Si O O O Si Si O O O O O O O Hf O O Hf O Hf O Hf Hf O Hf O Hf Hf O O Hf O O O Hf O O O O O O Hf O O Hf O O Hf O O Hf O Hf O Hf O Hf Hf Hf O Hf O Hf O O O Hf O O O O O O O O O Hf O O Hf W Pm W Pm O O O O O O Pm Pm O O O O O O O O Pm O Pm", "tags": "11100011100110011011101000011110000000100010011110101111001111101011100022111121112122111221121122212221122111211111211112212211121212112211111211111111111111111111111", "positions_angstrom": [[4.245, 9.794, 11.821], [9.557, 0.476, 10.882], [0.608, 5.736, 11.075], [5.177, 0.056, 6.935], [10.236, 8.836, 7.321], [8.065, 0.122, 8.634], [2.757, 3.081, 12.102], [2.258, 9.679, 10.067], [6.584, 1.442, 12.322], [1.141, 4.42, 7.715], [4.697, 5.555, 5.755], [1.229, 2.796, 11.562], [9.738, 10.285, 13.503], [2.021, 5.082, 5.35], [1.091, 3.98, 6.148], [3.566, 7.406, 11.112], [5.063, 9.61, 13.189], [6.965, 6.523, 6.898], [9.021, 9.941, 9.774], [4.693, 3.955, 9.231], [1.227, 6.241, 9.651], [5.476, 10.496, 8.498], [8.029, 6.644, 9.343], [4.266, 1.364, 6.536], [8.49, 2.088, 6.905], [3.159, 6.142, 5.88], [2.283, 10.496, 5.565], [5.264, 1.144, 9.602], [1.514, 6.001, 12.365], [1.314, 1.756, 10.345], [3.149, 4.418, 9.182], [9.384, 10.019, 6.525], [2.674, 8.983, 6.078], [4.204, 9.258, 6.656], [2.622, 1.268, 6.548], [8.585, 3.684, 6.562], [8.774, 4.814, 7.742], [2.877, 6.382, 7.468], [2.356, 0.753, 9.68], [6.706, 0.15, 6.329], [2.934, 7.616, 5.196], [1.292, 8.655, 6.91], [2.012, 8.691, 12.576], [8.154, 0.487, 7.056], [1.854, 2.555, 5.97], [8.275, 8.81, 10.677], [5.226, 2.506, 8.776], [9.61, 5.875, 14.167], [5.004, 4.101, 10.816], [9.471, 7.399, 7.128], [4.303, 3.611, 12.188], [7.084, 4.106, 5.971], [7.335, 6.801, 12.077], [9.551, 0.981, 12.443], [6.393, 1.196, 10.738], [5.39, 7.991, 13.361], [10.009, 3.853, 5.715], [5.543, 4.683, 8.118], [2.68, 0.372, 16.374], [9.792, 6.677, 11.311], [8.307, 7.198, 10.836], [6.508, 6.101, 14.69], [2.976, 8.899, 11.296], [2.164, 1.002, 8.108], [6.898, 7.245, 13.616], [2.068, 5.464, 8.531], [0.255, 2.089, 12.652], [3.793, 1.201, 10.251], [8.128, 1.809, 12.624], [8.352, 6.4, 7.761], [6.032, 5.204, 6.645], [10.206, 9.215, 8.902], [10.066, 3.184, 22.811], [2.56, 10.045, 22.192], [10.43, 1.567, 20.73], [4.222, 4.887, 13.204], [5.438, 6.815, 18.832], [10.902, 4.978, 20.725], [4.003, 8.445, 22.641], [10.235, 10.015, 18.917], [8.396, 4.299, 20.848], [9.437, 8.184, 19.167], [10.644, 8.528, 24.456], [6.585, 3.627, 21.674], [2.591, 1.45, 24.117], [3.772, 1.408, 22.454], [1.119, 10.103, 17.264], [5.735, 5.648, 21.586], [3.244, 6.716, 13.0], [4.82, 3.227, 22.607], [9.377, 1.265, 22.606], [1.301, 10.375, 20.434], [7.84, 0.761, 19.564], [7.501, 4.601, 23.351], [6.685, 10.345, 21.447], [2.926, 6.639, 18.493], [10.457, 6.878, 22.57], [7.903, 7.591, 24.382], [6.628, 6.465, 23.43], [10.668, 6.504, 18.637], [10.571, 10.02, 22.316], [2.195, 3.4, 22.317], [2.672, 8.496, 24.271], [7.548, 1.912, 22.095], [5.804, 9.169, 19.864], [1.317, 6.771, 24.031], [2.414, 6.66, 22.332], [2.678, 1.469, 20.755], [6.652, 7.259, 20.492], [3.164, 4.965, 20.539], [2.583, 4.875, 24.34], [6.369, 1.974, 19.022], [3.085, 3.357, 18.678], [8.374, 8.604, 17.443], [9.657, 1.594, 18.742], [3.576, 7.965, 20.726], [9.41, 5.088, 22.572], [8.209, 3.049, 18.417], [9.301, 4.794, 19.142], [2.383, 9.448, 18.762], [1.74, 6.624, 20.308], [3.714, 5.021, 22.632], [1.203, 3.233, 24.011], [1.332, 1.306, 18.634], [9.073, 8.388, 22.977], [10.586, 1.268, 24.299], [4.185, 8.511, 18.865], [6.469, 0.441, 15.781], [8.06, 6.527, 19.155], [8.07, 10.181, 22.975], [1.748, 3.194, 20.196], [10.607, 5.059, 24.352], [10.775, 3.486, 18.608], [6.087, 8.236, 22.194], [8.108, 6.694, 21.987], [8.254, 8.764, 20.708], [4.632, 6.611, 23.692], [4.998, 10.369, 22.879], [5.762, 3.796, 19.723], [0.696, 8.311, 20.433], [4.368, 4.92, 18.611], [5.509, 1.406, 20.743], [4.264, 10.073, 14.475], [1.378, 10.118, 23.905], [4.717, 0.328, 16.206], [5.377, 4.059, 15.237], [9.312, 4.59, 15.358], [10.728, 8.046, 13.796], [2.274, 7.05, 14.672], [5.015, 1.003, 17.933], [8.852, 5.43, 16.876], [7.974, 8.202, 14.336], [6.402, 0.006, 13.048], [10.059, 0.951, 16.757], [1.638, 6.241, 16.671], [6.923, 6.898, 16.981], [7.996, 3.504, 14.918], [5.902, 4.775, 17.234], [10.884, 8.701, 16.001], [3.332, 4.739, 16.492], [10.973, 3.983, 15.732], [0.459, 4.126, 11.024], [5.436, 2.552, 12.829], [4.77, 9.02, 16.936], [2.171, 2.64, 16.79], [4.305, 2.099, 15.656], [8.574, 10.071, 15.626]]}, "notes_on_the_results": {"known_limit": "Where our DFT code holds a lanthanide's 4f shell in the core, it uses pslibrary's PAW files with an added f projector. That projector was set by agreement with VASP, so a repeat in VASP isn't wholly independent. "}, "run_times": ["melt and quench of 2 cells with the learned potential PET-MAD, 64 runs (167 atoms): 3,200 to 5,192 s each on 4 vCPUs (AMD EPYC, Intel Xeon).", "r²SCAN relaxation in our DFT code, 128 runs (167 atoms): 168 to 844 s each on 16 vCPUs (AMD EPYC, Intel Xeon).", "HSE06 single point in our DFT code, 4 runs (167 atoms): 476 to 1,114 s each on 16 vCPUs (AMD EPYC, Intel Xeon)."]}